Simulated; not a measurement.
{"formula": "LiSrAl3N4", "space_group": "P-1", "property": "relaxed structure and ground state", "method": {"name": "vdW-DF-cx", "program": "VASP 6.6.1", "in_general": "The crystal is relaxed with density functional theory in VASP, a plane-wave PAW code, using vdW-DF-cx, a nonlocal van der Waals functional, with spin. DFT starts from a learned potential's guess (PET-MAD or PET-OMat) where that lies near the starting structure, and from the starting structure too where the guess goes far. A few collinear magnetic orders are tried wherever a moment survives, and the relaxation keeps the starting symmetry unless such an order lowers it. All this is at 0 K, for perfectly ordered crystals, without zero-point energy, spin–orbit coupling or a Hubbard U. VASP gives the energies, forces and stresses, and our own optimiser moves the atoms and the cell, with the stress corrected for the finite cutoff."}, "values": {"volume_Å3_per_atom": 11.53, "density_g_per_cm3": 3.7, "formation_energy_eV_per_atom": -1.307, "band_gap_eV": 2.9, "least_direct_gap_eV": 3.16, "magnetic_order": "none"}, "structure": {"cell": {"a": 5.846, "b": 7.483, "c": 9.936, "alpha": 83.57, "beta": 76.81, "gamma": 79.56}, "sites": [["Li", "2i", 0.0329, 0.1759, 0.3867], ["Li", "2i", 0.2922, 0.3195, 0.8551], ["Sr", "2i", 0.4777, 0.1156, 0.1285], ["Sr", "2i", 0.4964, 0.3664, 0.3728], ["Al", "2i", 0.031, 0.9382, 0.1248], ["Al", "2i", 0.0516, 0.4538, 0.6237], ["Al", "2i", 0.0618, 0.7031, 0.8676], ["Al", "2i", 0.3195, 0.0572, 0.5998], ["Al", "2i", 0.3249, 0.5595, 0.1019], ["Al", "2i", 0.3311, 0.7928, 0.3526], ["N", "2i", 0.1176, 0.4148, 0.2212], ["N", "2i", 0.1294, 0.1443, 0.9953], ["N", "2i", 0.1513, 0.6326, 0.4721], ["N", "2i", 0.1584, 0.9082, 0.7385], ["N", "2i", 0.3048, 0.7913, 0.1665], ["N", "2i", 0.3314, 0.2956, 0.644], ["N", "2i", 0.3386, 0.0253, 0.4101], ["N", "2i", 0.3484, 0.5687, 0.9071]], "relaxed_in": "vdW-DF-cx", "starting_structure": "a calculated one from the Materials Project", "before_relaxation": {"space_group": "P-1", "cell": {"a": 5.885, "b": 7.531, "c": 9.998, "alpha": 83.58, "beta": 76.82, "gamma": 79.55}, "sites": [["Li", "2i", 0.0327, 0.1745, 0.3875], ["Li", "2i", 0.2906, 0.3201, 0.8559], ["Sr", "2i", 0.4762, 0.1165, 0.1283], ["Sr", "2i", 0.4975, 0.3653, 0.3737], ["Al", "2i", 0.0309, 0.9382, 0.1246], ["Al", "2i", 0.052, 0.4543, 0.6234], ["Al", "2i", 0.0642, 0.7037, 0.867], ["Al", "2i", 0.3211, 0.0572, 0.6], ["Al", "2i", 0.3244, 0.559, 0.1023], ["Al", "2i", 0.3319, 0.7915, 0.3521], ["N", "2i", 0.1137, 0.4163, 0.2202], ["N", "2i", 0.1263, 0.1449, 0.9961], ["N", "2i", 0.1512, 0.6319, 0.4711], ["N", "2i", 0.1591, 0.9097, 0.7389], ["N", "2i", 0.302, 0.7906, 0.1673], ["N", "2i", 0.3308, 0.2953, 0.644], ["N", "2i", 0.338, 0.0226, 0.4116], ["N", "2i", 0.3492, 0.5691, 0.9077]]}}, "notes_on_the_results": {"notes": ["Relaxed LiSrAl₃N₄: space group P-1, 36 atoms in the primitive cell, 11.53 Å³ per atom, 3.70 g/cm³", "Neighbours: Li1 and Li2 have 4 N at 1.98 to 2.33 Å [LiN₄, with angles of 89 to 122°]. Sr1 and Sr2 have 8 N at 2.64 to 2.98 Å [SrN₈ cube]. Al1 and Al4 have 4 N at 1.86 to 1.98 Å and 2 Al at 2.63 to 2.65 Å [AlN₄, with angles of 93 to 120°]. Al2, Al3, Al5 and Al6 have 4 N at 1.87 to 1.97 Å and 1 Al at 2.63 to 2.65 Å [AlN₄, with angles of 93 to 120°]. N1, N3, N6 and N8 have 3 Al at 1.87 to 1.97 Å, 1 Li at 2.08 to 2.33 Å and 2 Sr at 2.66 to 2.90 Å. N2, N4 and N7 have 3 Al at 1.86 to 1.98 Å, 1 Li at 1.98 to 2.06 Å and 2 Sr at 2.64 to 2.86 Å. N5 has 3 Al (1 at 1.87 and 2 at 1.89 Å), 1 Li at 2.32 Å and 2 Sr at 2.75 and 2.98 Å. The shortest Li–Al distance is 2.70 Å, Sr–Al 3.10 Å, Sr–Sr 3.18 Å, Li–Sr 3.22 Å and Li–Li 3.28 Å.", "Formation energy: −1.307 eV per atom, from bcc Li (space group Im-3m), fcc Sr (space group Fm-3m), fcc Al (space group Fm-3m) and N₂ molecules.", "Magnetism: no moments survive from a start with parallel spins.", "Band gap (vdW-DF-cx): 2.90 eV, indirect, from a point near k = (0.13, 0.32, 0.5) to the zone-boundary point k = (0.5, 0.5, 0.5). The least direct gap is 3.16 eV, at a point near k = (0.24, 0.41, 0.55). Here k is in the reciprocal axes of the conventional cell."]}, "run_times": {"this_calculation": ["The learned potential PET-MAD, first guess at the structure, which DFT may not use (36 atoms): 16 s on 4 vCPUs (AMD EPYC).", "VASP, vdW-DF-cx single point, 2 runs (36 atoms): 3.4 min (18 k-points, spin-polarised, light settings) and 4.8 min (60 k-points) on 32 vCPUs.", "The learned potential PET-OMat, finite-difference Hessian to precondition DFT's relaxation (36 atoms): 21 s on 4 vCPUs (AMD EPYC).", "VASP, vdW-DF-cx relaxation (36 atoms, 18 k-points, 3 steps): 5.5 min on 32 vCPUs (Intel Xeon).", "VASP, vdW-DF-cx single point with band energies (36 atoms, 24 k-points, bands at 200 k-points): 12 min on 32 vCPUs (Intel Xeon).", "Together these used 14 vCPU-hours."]}}